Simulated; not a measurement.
{"formula": "ScHfN2", "space_group": "P6_3/mmc", "property": "relaxed structure and formation energy", "method": {"name": "r²SCAN", "program": "dft", "known_error": "On compounds other than oxides and halides in our tests, it missed measured formation enthalpies by 0.06 eV per atom and volumes by 1.6% on average. Its competing phases and elements may have used any of our builds. Put on one zero, their energies agreed within 0.13 meV per atom in nine of ten, but about one magnetic run in fifty ended in another state."}, "notes": ["A learned potential took the relaxation's first steps, and DFT finished it. No distortion of lower symmetry was looked for, except any that an order of spins or orbitals brings, so the crystal may be unstable against one.", "The values with spin–orbit coupling rest on a further run, with no atom moved. All the others leave it out.", "The hull is built from a list of measured and predicted phases of these elements, in the same method. Most of those were relaxed by a learned potential and then loosely by DFT, which in a few left the potential's cell as it was.", "In our tests the cohesive energies of 22 transition metals missed by 0.4 eV per atom on average, and a compound carries its elements' errors in proportion.", "The states at the Fermi level are averaged over about 0.1 eV.", "The formation energy is relative to hcp Sc (ferromagnetic in r²SCAN, unlike the real metal; the moments lower that metal by about 40 meV per Sc atom), hcp Hf and N₂ molecules."], "structure": {"cell": {"a": 3.174, "c": 10.605}, "sites": [["Sc", "2c", "1/3", "2/3", 0.25], ["Hf", "2a", 0, 0, 0], ["N", "4f", "1/3", "2/3", 0.6184]], "relaxed_in": "r²SCAN", "before_relaxation": {"source": "a calculated one from the Alexandria database", "space_group": "P6_3/mmc", "cell": {"a": 3.184, "c": 10.642}, "sites": [["Sc", "2c", "1/3", "2/3", 0.25], ["Hf", "2a", 0, 0, 0], ["N", "4f", "1/3", "2/3", 0.6183]]}}, "values": {"formation_energy_eV_per_atom": -2.029, "energy_above_hull_meV_per_atom": 81, "cohesive_energy_eV_per_atom": 7.02, "band_gap_eV": 0.0, "states_at_fermi_level_per_eV_per_atom": 0.26, "unenhanced_sommerfeld_coefficient_mJ_per_K2_per_mol_of_atoms": 0.62, "density_g_per_cm3": 9.03, "volume_Å3_per_atom": 11.56, "magnetic_order": "none", "formation_energy_with_spin_orbit_eV_per_atom": -2.027, "band_gap_with_spin_orbit_eV": 0.0, "states_at_fermi_level_with_spin_orbit_per_eV_per_atom": 0.27, "dimensions_of_bonding": 3, "is_polar": false, "nearest_neighbours_Å": {"Hf–N": 2.22, "Sc–N": 2.3}, "neighbours": {"Sc": "6 N at 2.30 Å, 6 Sc at 3.17 Å and 6 Hf at 3.22 Å [ScN₆ trigonal prism]", "Hf": "6 N at 2.22 Å, 6 Hf at 3.17 Å and 6 Sc at 3.22 Å [HfN₆ octahedron]", "N": "3 Hf at 2.22 Å and 3 Sc at 2.30 Å"}, "lowest_mixture_of_other_formulas": [{"formula": "Sc5Hf3N8", "space_group": "R-3m", "share_of_atoms": 0.5, "formation_energy_eV_per_atom": -2.153, "structure_is_from": "Alexandria"}, {"formula": "Sc3Hf5N8", "space_group": "R-3m", "share_of_atoms": 0.5, "formation_energy_eV_per_atom": -2.062, "structure_is_from": "Alexandria"}], "energy_above_that_mixture_meV_per_atom": 78}, "notes_on_the_results": {"notes": ["Through its 6 N, Sc shares edges with 6 Sc and 6 Hf, and corners with 6 Hf. Through its 6 N, Hf shares edges with 6 Sc and 6 Hf, and corners with 6 Sc.", "The crystal lies 81 meV per atom above another structure of this formula, one from Alexandria in space group R-3m. That structure has a formation energy of −2.111 eV per atom and 11.5 Å³ per atom, and is listed with 4 atoms in its primitive cell. On its own mesh of k-points, that structure's gap is zero in r²SCAN.", "No lower state came from starting with parallel or opposed spins."]}, "run_times": {"relaxation_and_ground_state": ["The learned potential PET-MAD, first guess at the structure, which DFT may not use (8 atoms): 14 s on 4 vCPUs (Intel Xeon).", "r²SCAN single point, 8 runs (8 atoms): from 7 s (484 k-points, light settings) to 22 s (484 k-points, spin-polarised, light settings) on 4 vCPUs (AMD EPYC), summing to 90 s.", "r²SCAN single point, 3 runs (16 atoms, spin-polarised, light settings): from 10 s (242 k-points) to 20 s (288 k-points) on 16 vCPUs (AMD EPYC), summing to 48 s.", "r²SCAN relaxation (8 atoms, 576 k-points, 6 steps): 15 s on 4 vCPUs (AMD EPYC).", "r²SCAN relaxation (8 atoms, 1,280 k-points, 4 steps): 11 s on 16 vCPUs (AMD EPYC).", "r²SCAN single point with band energies (8 atoms, 576 k-points, bands at 212 k-points): 15 s on 4 vCPUs (AMD EPYC).", "r²SCAN single point with density of states (8 atoms, 243 k-points, 1,944-point k-mesh for the density of states): 10 s on 4 vCPUs (AMD EPYC).", "r²SCAN+SOC single point with density of states (8 atoms, 243 k-points, 1,944-point k-mesh for the density of states): 15 s on 16 vCPUs (AMD EPYC).", "Together these used 29 vCPU-minutes."]}}